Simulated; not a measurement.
{"material": "amorphous C₇₁Si₂₉ at 2.052 g/cm³", "nominal_atomic_percent": {"C": 71.0, "Si": 29.0}, "how_its_cells_were_made": "Learned potentials (NEPs) cooled 6 melts of about 100 atoms (starting temperature 3300 to 4000 K) at 33 to 140 K/ps, at the stated density. Of several coolings of each, the amorphous one of lowest energy was annealed by the learned potential PET-MAD. The amorphous ones were 5 from NEP89. VASP, in r²SCAN+rVV10 without spin, then relaxed each glass's atoms at 0 K. Springs hindered gas molecules from forming while it was hot. The density is an input. So fast a quench leaves far more dangling bonds than a real film has, and the composition may really crystallise or unmix.", "remarks": ["Some of these results are doubtful; see the notes after them."], "cells": 5, "density": {"method": "It's an input.", "g_per_cm3": 2.05}, "pressure": {"method": "The static pressure at that density, in r²SCAN+rVV10 by our DFT code.", "known_error": "It was within 1.5 GPa of VASP's in 19 films. It depends on the quench, and isn't a prediction of a deposited film's stress.", "gpa": -4.3}, "thermal_conductivity": {"method": "Calculated by the harmonic theory of Allen and Feldman, in r²SCAN+rVV10 without spin, by our plane-wave PAW DFT code. That relaxed each cell's atoms again at its volume, to 0.003 eV/Å, and found its force constants by perturbation theory, at 500 eV and the k-point (¼, ¼, ¼). They were interpolated to 4×4×4 wavevectors. The long-ranged forces of the Born charges are left out in every cell, where the filled and empty levels at that k-point, which may be a defect's, lie within 0.5 eV, and the levels there are smeared by 0.05 eV. A mode's diffusivity sums its couplings to the others by the heat flux, and we gave that sum's delta function a Gaussian's standard deviation of 1.8 to 1.9 meV, which is four spacings of the lower half of the modes. The modes have Bose–Einstein statistics, and the structure is frozen at every temperature. Anharmonicity, the long free paths of sound waves, any electrons' heat and a film's interfaces are left out.", "known_error": "It failed its check, and can read far too low. For 17 films of silicon nitride, silicon and carbon at room temperature, it gave a median 0.7 of the measured value, and 0.4 to 1.0 for eight in ten. It told them apart no better than one constant does. Hydrogenated silicon came out at a third of the measured value, and a bulk diamond-like carbon at under a tenth. Three carbon films read 0.8 to 1.5 at room temperature, and 0.4 to 0.9 at 100 K.", "numerical_tests": "In tests on ten networks' cells, more k-points moved the value at 300 K by 1% or less, and the Born charges' forces by up to 3%. Twice the atoms raised silicon's by 11%. VASP's force constants, with our own sum, agreed within about 1% in one cell.", "cautions": ["Some of these results are doubtful; see the notes after them."], "at_300_k_w_per_m_k": 0.946, "its_standard_error_over_the_cells": 0.01, "by_cell_at_300_k_w_per_m_k": {"1": 0.92, "2": 0.941, "3": 0.923, "4": 0.967, "5": 0.983}, "thermal_diffusivity_at_300_k_mm2_per_s": 0.577, "by_temperature_w_per_m_k": {"100 K": 0.393, "150 K": 0.604, "200 K": 0.758, "250 K": 0.867, "300 K": 0.946, "400 K": 1.05, "500 K": 1.11, "600 K": 1.15}, "notes_on_the_results": {"cautions": ["In cells 1, 2, 3 and 4, halving or doubling the Gaussian changes the value at 100 K by 12 to 13%."]}}, "minimum_thermal_conductivity": {"method": "Cahill and Pohl's formula, for comparison, with the speeds of sound from Voigt's averages of VASP's r²SCAN+rVV10 elastic constants. For those a learned potential proposed how the ions follow a strain.", "known_error": "For 17 films, the value at 300 K was a median 0.75 of the measured one, and 0.55 to 1.5 for eight in ten. It told them apart no better than one constant does.", "longitudinal_and_transverse_speeds_km_per_s": [9.16, 5.4], "at_300_k_w_per_m_k": 1.4, "at_high_temperature_w_per_m_k": 2.0}, "thermodynamics": {"method": "Our harmonic sums over the same r²SCAN+rVV10 modes of our DFT code, at constant volume.", "known_error": "They weren't checked against measurements. They leave out anharmonicity, expansion, the glass transition and the configurational entropy.", "heat_capacity_j_per_g_k": {"100 K": 0.215, "150 K": 0.39, "200 K": 0.549, "250 K": 0.685, "300 K": 0.8, "400 K": 0.977, "500 K": 1.1, "600 K": 1.19}, "vibrational_entropy_at_300_k_j_per_k_and_mole_of_atoms": 10.6, "zero_point_energy_mev_per_atom": 121.0}, "vibrations": {"method": "Our sums over the same harmonic r²SCAN+rVV10 modes and Allen–Feldman diffusivities of our DFT code, with the cells pooled. A participation ratio is 1 where all atoms share a mode's energy equally.", "known_error": "They weren't checked against measurements. In four cells of various glasses, VASP's wavenumbers agreed within about 5 cm⁻¹ (root mean square). So small a cell describes the lowest band poorly, and overstates a localised mode's participation ratio.", "columns": ["per cent of the modes", "their mean diffusivity in mm²/s", "per cent of the conductivity at 300 K", "their mean participation ratio at Γ"], "by_wavenumber_per_cm": {"0 to 200": [10.0, 1.058, 33.2, 0.34], "200 to 400": [22.9, 0.682, 42.8, 0.39], "400 to 600": [21.3, 0.387, 17.4, 0.37], "600 to 800": [16.0, 0.218, 4.9, 0.25], "800 to 1000": [8.9, 0.145, 1.1, 0.16], "1000 to 1200": [7.0, 0.124, 0.4, 0.14], "1200 to 1400": [8.0, 0.079, 0.2, 0.12], "1400 to 1600": [4.5, 0.037, 0.0, 0.09], "1600 to 1800": [0.5, 0.0, 0.0, 0.02], "1800 to 2000": [0.4, 0.0, 0.0, 0.02], "2000 to 2200": [0.5, 0.0, 0.0, 0.02]}}, "notes_on_the_results": {"remarks": ["1 of the 6 melts ended with crystallites or stacked layers, and is left out.", "The cells that count have small voids, as 2% of their volume lies over 2.5 Å from any atom."]}, "run_times": ["r²SCAN+rVV10 relaxation, perturbation theory and Allen–Feldman sums in our DFT code, 5 runs (100 atoms): 419 to 541 s each on 16 vCPUs (AMD EPYC)."]}